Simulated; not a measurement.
{"material": "β-Al₀.₂₅Ga₁.₇₅O₃/β-Ga₂O₃ on β-Al₀.₅Ga₁.₅O₃(010)", "family": "junctions of β-Ga₂O₃'s alloys", "design": {"substrate": "beta-Al0.5Ga1.5O3", "face": "010", "first": "beta-Al0.25Ga1.75O3", "second": "beta-Ga2O3"}, "junction": "β-Al₀.₂₅Ga₁.₇₅O₃/β-Ga₂O₃ on β-Al₀.₅Ga₁.₅O₃(010)", "structure": "β-gallia", "substrate": "β-Al₀.₅Ga₁.₅O₃", "face": "(010)", "method": {"program": "dft", "version": "0.2.0 for most permittivities and relaxations of superlattices", "settings": "PAW at 520 eV. Each layer is relaxed in r²SCAN as a strained bulk crystal. Its band edges are those of a dielectric-dependent hybrid, which is PBE0 with its share of exact exchange set once to the inverse of the layer's electronic permittivity in r²SCAN. r²SCAN adds the shifts from a finer k-mesh and from spin–orbit coupling. The potentials at the atoms of an r²SCAN superlattice line up the two layers, whose middles are held while the interfaces relax, and the barriers are the mean of its two interfaces'."}, "check_against_measurements": {"summary": "The barrier for electrons was compared with 10 measured junctions of β-(Al,Ga)₂O₃ on β-Ga₂O₃ (Bhuiyan et al., 2020, 2021 and 2023; Wakabayashi et al., 2018), each a valence offset from photoemission plus measured gaps, with up to 52% Al, which was rounded to eighths. Its mean error was 0.07 eV in a value and 0.12 eV in a change between two junctions, but nine of the ten come from one laboratory and are uncertain by 0.15 to 0.2 eV, and four are on (100), which isn't offered here since its calculated value depends by up to 0.2 eV on where the alloy's cell is cut. The barrier for holes, on which the type of alignment rests, failed its check, and the face's effect, alloys with In or more Al, other substrates and the gaps are unchecked.", "properties": {"barrier for electrons": {"bar": "met", "least_change_taken_as_resolved": "0.2 eV"}}, "failed": {"barrier for holes": "an error in a change of 0.133 eV, against a bar of 0.06 and 0.125 for predicting no change"}}, "warnings": "An alloy is one small ordered cell, the interfaces are undoped, and the atoms don't vibrate. Whether a layer could be grown, or would relax its strain, separate or take another structure, is untested.", "definitions": "The barrier for electrons is the second layer's conduction edge less the first's, and that for holes is the first's valence edge less the second's. Of the four methods, the last is the result, and the only one that the check against measurements speaks of. The substrate only sets the lattice in the plane. Strain is positive under tension, against a lattice that in an alloy is interpolated linearly between calculated ones.", "barriers_from_the_first_layer_into_the_second_eV": {"r²SCAN": {"electrons": -0.221, "holes": 0.082}, "HSE06": {"electrons": -0.209, "holes": 0.078}, "dielectric-dependent hybrid": {"electrons": -0.242, "holes": 0.023}, "that hybrid with spin–orbit coupling": {"electrons": -0.242, "holes": 0.023}}, "calculated_alignment": "between straddling and staggered, as one barrier is under 0.1 eV", "layers": [{"material": "β-Al₀.₂₅Ga₁.₇₅O₃", "is_an_ordered_model_of_an_alloy": true, "strains_along_the_cell_vectors_in_the_plane_percent": [-0.41, -0.46], "principal_strains_in_the_plane_percent": [-0.48, -0.41], "strain_along_the_growth_percent": 0.08, "mean_bonds_A": {"Al–O": 1.939, "Ga–O": 1.99, "Ga–O in tetrahedra": 1.84}, "electronic_permittivity_r2scan": 3.65, "share_of_exact_exchange": 0.274, "orbitals_of_the_edges_r2scan": {"valence": {"O 2p": 0.985, "Ga 4p": 0.005, "Ga 3d": 0.007}, "conduction": {"O 2s": 0.316, "O 2p": 0.027, "Al 3s": 0.039, "Ga 4s": 0.606, "Ga 4p": 0.011}}, "gap_eV": {"r²SCAN": 3.266, "HSE06": 4.407, "dielectric-dependent hybrid": 5.377, "that hybrid with spin–orbit coupling": 5.378}, "structure_before_relaxing_A": {"symbols": ["O", "O", "O", "O", "O", "O", "O", "O", "O", "O", "O", "O", "Al", "Ga", "Ga", "Ga", "Ga", "Ga", "Ga", "Ga"], "cell": [[5.761, 0.0, 0.0], [-2.910677, 11.787965, 0.0], [0.0, 0.0, 3.031071]], "positions": [[0.153448, 1.945014, 0.0], [2.739896, 2.039318, 0.0], [0.036881, 5.846831, 0.0], [2.813442, 5.941134, 0.0], [0.110427, 9.748647, 0.0], [2.696875, 9.842951, 0.0], [4.26878, 0.047152, 1.515536], [1.565766, 3.854665, 1.515536], [4.152213, 3.948968, 1.515536], [-1.30189, 7.838997, 1.515536], [1.284557, 7.933301, 1.515536], [-1.418457, 11.740813, 1.515536], [2.962416, 4.007908, 0.0], [-0.112093, 7.780057, 0.0], [1.343246, 1.886074, 1.515536], [1.507077, 9.901891, 1.515536], [4.318034, 1.060917, 0.0], [-1.467711, 10.727048, 0.0], [-0.012373, 4.833066, 1.515536], [2.862695, 6.954899, 1.515536]]}, "structure_after_relaxing_A": {"symbols": ["O", "O", "O", "O", "O", "O", "O", "O", "O", "O", "O", "O", "Al", "Ga", "Ga", "Ga", "Ga", "Ga", "Ga", "Ga"], "cell": [[5.761, 0.0, 0.0], [-2.910677, 11.787965, 0.0], [0.0, 0.0, 3.025456]], "positions": [[0.153728, 1.988625, 0.0], [2.76006, 2.104276, 0.0], [0.022608, 5.826632, 0.0], [2.820583, 5.866986, 0.0], [0.113212, 9.742022, 0.0], [2.708958, 9.848536, 0.0], [4.280618, 0.056595, 1.512728], [1.603057, 3.878383, 1.512728], [4.097346, 3.966866, 1.512728], [-1.323127, 7.819215, 1.512728], [1.286282, 7.914224, 1.512728], [-1.414603, 11.771559, 1.512728], [2.950995, 4.018405, 0.0], [-0.11541, 7.745264, 0.0], [1.364787, 1.90424, 1.512728], [1.507253, 9.908046, 1.512728], [4.320486, 1.092431, 0.0], [-1.456853, 10.732469, 0.0], [-0.028441, 4.788844, 1.512728], [2.851688, 6.906033, 1.512728]]}}, {"material": "β-Ga₂O₃", "is_an_ordered_model_of_an_alloy": false, "strains_along_the_cell_vectors_in_the_plane_percent": [-0.83, -0.91], "principal_strains_in_the_plane_percent": [-0.95, -0.81], "strain_along_the_growth_percent": 0.55, "mean_bonds_A": {"Ga–O": 1.991, "Ga–O in tetrahedra": 1.839}, "electronic_permittivity_r2scan": 3.76, "share_of_exact_exchange": 0.266, "orbitals_of_the_edges_r2scan": {"valence": {"O 2p": 0.986, "Ga 4p": 0.005, "Ga 3d": 0.007}, "conduction": {"O 2s": 0.322, "O 2p": 0.01, "Ga 4s": 0.659, "Ga 4p": 0.008}}, "gap_eV": {"r²SCAN": 3.127, "HSE06": 4.277, "dielectric-dependent hybrid": 5.158, "that hybrid with spin–orbit coupling": 5.159}, "structure_before_relaxing_A": {"symbols": ["O", "O", "O", "O", "O", "O", "O", "O", "O", "O", "O", "O", "Ga", "Ga", "Ga", "Ga", "Ga", "Ga", "Ga", "Ga"], "cell": [[5.761, 0.0, 0.0], [-2.910677, 11.787965, 0.0], [0.0, 0.0, 3.055214]], "positions": [[0.153448, 1.945014, 0.0], [2.739896, 2.039318, 0.0], [0.036881, 5.846831, 0.0], [2.813442, 5.941134, 0.0], [0.110427, 9.748647, 0.0], [2.696875, 9.842951, 0.0], [4.26878, 0.047152, 1.527607], [1.565766, 3.854665, 1.527607], [4.152213, 3.948968, 1.527607], [-1.30189, 7.838997, 1.527607], [1.284557, 7.933301, 1.527607], [-1.418457, 11.740813, 1.527607], [2.962416, 4.007908, 0.0], [-0.112093, 7.780057, 0.0], [1.343246, 1.886074, 1.527607], [1.507077, 9.901891, 1.527607], [4.318034, 1.060917, 0.0], [-1.467711, 10.727048, 0.0], [-0.012373, 4.833066, 1.527607], [2.862695, 6.954899, 1.527607]]}, "structure_after_relaxing_A": {"symbols": ["O", "O", "O", "O", "O", "O", "O", "O", "O", "O", "O", "O", "Ga", "Ga", "Ga", "Ga", "Ga", "Ga", "Ga", "Ga"], "cell": [[5.761, 0.0, 0.0], [-2.910677, 11.787965, 0.0], [0.0, 0.0, 3.055749]], "positions": [[0.147411, 1.95062, 0.0], [2.735464, 2.037589, 0.0], [0.026306, 5.850513, 0.0], [2.824017, 5.937453, 0.0], [0.114859, 9.750376, 0.0], [2.702912, 9.837346, 0.0], [4.279355, 0.04347, 1.527875], [1.570197, 3.856394, 1.527875], [4.158251, 3.943363, 1.527875], [-1.307928, 7.844602, 1.527875], [1.280125, 7.931571, 1.527875], [-1.429032, 11.744495, 1.527875], [2.96342, 4.01699, 0.0], [-0.113097, 7.770975, -0.0], [1.342241, 1.876993, 1.527875], [1.508082, 9.910972, 1.527875], [4.314181, 1.061853, -0.0], [-1.463858, 10.726112, 0.0], [-0.00852, 4.83213, 1.527875], [2.858842, 6.955836, 1.527875]]}}], "superlattice": {"thicknesses_A": {"β-Al₀.₂₅Ga₁.₇₅O₃": 10.6, "β-Ga₂O₃": 10.7}, "atoms_held": [2, 5, 9, 12, 16, 19, 22, 25, 29, 32, 36, 39, 44, 47, 50, 53, 58, 61, 64, 67, 71, 74, 78, 81, 85, 88, 93, 96, 100, 103, 107, 110, 113, 116, 121, 124, 127, 130, 135, 138], "structure_before_relaxing_A": {"symbols": ["O", "O", "O", "O", "O", "O", "O", "O", "O", "O", "O", "O", "O", "O", "O", "O", "O", "O", "O", "O", "O", "O", "O", "O", "O", "O", "O", "O", "O", "O", "O", "O", "O", "O", "O", "O", "O", "O", "O", "O", "O", "O", "Al", "Al", "Al", "Al", "Ga", "Ga", "Ga", "Ga", "Ga", "Ga", "Ga", "Ga", "Ga", "Ga", "Ga", "Ga", "Ga", "Ga", "Ga", "Ga", "Ga", "Ga", "Ga", "Ga", "Ga", "Ga", "Ga", "Ga", "O", "O", "O", "O", "O", "O", "O", "O", "O", "O", "O", "O", "O", "O", "O", "O", "O", "O", "O", "O", "O", "O", "O", "O", "O", "O", "O", "O", "O", "O", "O", "O", "O", "O", "O", "O", "O", "O", "O", "O", "O", "O", "Ga", "Ga", "Ga", "Ga", "Ga", "Ga", "Ga", "Ga", "Ga", "Ga", "Ga", "Ga", "Ga", "Ga", "Ga", "Ga", "Ga", "Ga", "Ga", "Ga", "Ga", "Ga", "Ga", "Ga", "Ga", "Ga", "Ga", "Ga"], "cell": [[5.761, 0.0, 0.0], [-2.910677, 11.787965, 0.0], [0.0, 0.0, 21.284218]], "positions": [[0.153728, 1.988625, 0.0], [0.153728, 1.988625, 3.025456], [0.153728, 1.988625, 6.050912], [0.153728, 1.988625, 9.076368], [2.76006, 2.104276, 3.025456], [2.76006, 2.104276, 6.050912], [2.76006, 2.104276, 9.076368], [0.022608, 5.826632, 0.0], [0.022608, 5.826632, 3.025456], [0.022608, 5.826632, 6.050912], [0.022608, 5.826632, 9.076368], [2.820583, 5.866986, 3.025456], [2.820583, 5.866986, 6.050912], [2.820583, 5.866986, 9.076368], [0.113212, 9.742022, 0.0], [0.113212, 9.742022, 3.025456], [0.113212, 9.742022, 6.050912], [0.113212, 9.742022, 9.076368], [2.708958, 9.848536, 3.025456], [2.708958, 9.848536, 6.050912], [2.708958, 9.848536, 9.076368], [4.280618, 0.056595, 1.512728], [4.280618, 0.056595, 4.538184], [4.280618, 0.056595, 7.56364], [1.603057, 3.878383, 1.512728], [1.603057, 3.878383, 4.538184], [1.603057, 3.878383, 7.56364], [1.603057, 3.878383, 10.589096], [4.097346, 3.966866, 1.512728], [4.097346, 3.966866, 4.538184], [4.097346, 3.966866, 7.56364], [-1.323127, 7.819215, 1.512728], [-1.323127, 7.819215, 4.538184], [-1.323127, 7.819215, 7.56364], [-1.323127, 7.819215, 10.589096], [1.286282, 7.914224, 1.512728], [1.286282, 7.914224, 4.538184], [1.286282, 7.914224, 7.56364], [-1.414603, 11.771559, 1.512728], [-1.414603, 11.771559, 4.538184], [-1.414603, 11.771559, 7.56364], [-1.414603, 11.771559, 10.589096], [2.950995, 4.018405, 0.0], [2.950995, 4.018405, 3.025456], [2.950995, 4.018405, 6.050912], [2.950995, 4.018405, 9.076368], [-0.11541, 7.745264, 3.025456], [-0.11541, 7.745264, 6.050912], [-0.11541, 7.745264, 9.076368], [1.364787, 1.90424, 1.512728], [1.364787, 1.90424, 4.538184], [1.364787, 1.90424, 7.56364], [1.507253, 9.908046, 1.512728], [1.507253, 9.908046, 4.538184], [1.507253, 9.908046, 7.56364], [1.507253, 9.908046, 10.589096], [4.320486, 1.092431, 0.0], [4.320486, 1.092431, 3.025456], [4.320486, 1.092431, 6.050912], [4.320486, 1.092431, 9.076368], [-1.456853, 10.732469, 3.025456], [-1.456853, 10.732469, 6.050912], [-1.456853, 10.732469, 9.076368], [-0.028441, 4.788844, 1.512728], [-0.028441, 4.788844, 4.538184], [-0.028441, 4.788844, 7.56364], [2.851688, 6.906033, 1.512728], [2.851688, 6.906033, 4.538184], [2.851688, 6.906033, 7.56364], [2.851688, 6.906033, 10.589096], [0.147411, 1.95062, 12.11697], [0.147411, 1.95062, 15.172719], [0.147411, 1.95062, 18.228468], [2.735464, 2.037589, 12.11697], [2.735464, 2.037589, 15.172719], [2.735464, 2.037589, 18.228468], [2.735464, 2.037589, -0.0], [0.026306, 5.850513, 12.11697], [0.026306, 5.850513, 15.172719], [0.026306, 5.850513, 18.228468], [2.824017, 5.937453, 12.11697], [2.824017, 5.937453, 15.172719], [2.824017, 5.937453, 18.228468], [2.824017, 5.937453, -0.0], [0.114859, 9.750376, 12.11697], [0.114859, 9.750376, 15.172719], [0.114859, 9.750376, 18.228468], [2.702912, 9.837346, 12.11697], [2.702912, 9.837346, 15.172719], [2.702912, 9.837346, 18.228468], [2.702912, 9.837346, -0.0], [4.279355, 0.04347, 10.589096], [4.279355, 0.04347, 13.644845], [4.279355, 0.04347, 16.700594], [4.279355, 0.04347, 19.756343], [1.570197, 3.856394, 13.644845], [1.570197, 3.856394, 16.700594], [1.570197, 3.856394, 19.756343], [4.158251, 3.943363, 10.589096], [4.158251, 3.943363, 13.644845], [4.158251, 3.943363, 16.700594], [4.158251, 3.943363, 19.756343], [-1.307928, 7.844602, 13.644845], [-1.307928, 7.844602, 16.700594], [-1.307928, 7.844602, 19.756343], [1.280125, 7.931571, 10.589096], [1.280125, 7.931571, 13.644845], [1.280125, 7.931571, 16.700594], [1.280125, 7.931571, 19.756343], [-1.429032, 11.744495, 13.644845], [-1.429032, 11.744495, 16.700594], [-1.429032, 11.744495, 19.756343], [2.96342, 4.01699, 12.11697], [2.96342, 4.01699, 15.172719], [2.96342, 4.01699, 18.228468], [-0.113097, 7.770975, 12.11697], [-0.113097, 7.770975, 15.172719], [-0.113097, 7.770975, 18.228468], [-0.113097, 7.770975, -0.0], [1.342241, 1.876993, 10.589096], [1.342241, 1.876993, 13.644845], [1.342241, 1.876993, 16.700594], [1.342241, 1.876993, 19.756343], [1.508082, 9.910972, 13.644845], [1.508082, 9.910972, 16.700594], [1.508082, 9.910972, 19.756343], [4.314181, 1.061853, 12.11697], [4.314181, 1.061853, 15.172719], [4.314181, 1.061853, 18.228468], [-1.463858, 10.726112, 12.11697], [-1.463858, 10.726112, 15.172719], [-1.463858, 10.726112, 18.228468], [-1.463858, 10.726112, -0.0], [-0.00852, 4.83213, 10.589096], [-0.00852, 4.83213, 13.644845], [-0.00852, 4.83213, 16.700594], [-0.00852, 4.83213, 19.756343], [2.858842, 6.955836, 13.644845], [2.858842, 6.955836, 16.700594], [2.858842, 6.955836, 19.756343]]}, "structure_after_relaxing_A": {"symbols": ["O", "O", "O", "O", "O", "O", "O", "O", "O", "O", "O", "O", "O", "O", "O", "O", "O", "O", "O", "O", "O", "O", "O", "O", "O", "O", "O", "O", "O", "O", "O", "O", "O", "O", "O", "O", "O", "O", "O", "O", "O", "O", "Al", "Al", "Al", "Al", "Ga", "Ga", "Ga", "Ga", "Ga", "Ga", "Ga", "Ga", "Ga", "Ga", "Ga", "Ga", "Ga", "Ga", "Ga", "Ga", "Ga", "Ga", "Ga", "Ga", "Ga", "Ga", "Ga", "Ga", "O", "O", "O", "O", "O", "O", "O", "O", "O", "O", "O", "O", "O", "O", "O", "O", "O", "O", "O", "O", "O", "O", "O", "O", "O", "O", "O", "O", "O", "O", "O", "O", "O", "O", "O", "O", "O", "O", "O", "O", "O", "O", "Ga", "Ga", "Ga", "Ga", "Ga", "Ga", "Ga", "Ga", "Ga", "Ga", "Ga", "Ga", "Ga", "Ga", "Ga", "Ga", "Ga", "Ga", "Ga", "Ga", "Ga", "Ga", "Ga", "Ga", "Ga", "Ga", "Ga", "Ga"], "cell": [[5.761, 0.0, 0.0], [-2.910677, 11.787965, 0.0], [0.0, 0.0, 21.284218]], "positions": [[0.155405, 1.961686, -0.008879], [0.155437, 1.981953, 3.020835], [0.153728, 1.988625, 6.050912], [0.154684, 1.968459, 9.077583], [2.760216, 2.104768, 3.021416], [2.76006, 2.104276, 6.050912], [2.757485, 2.096918, 9.074044], [0.025743, 5.842744, -0.002467], [0.022722, 5.827798, 3.024298], [0.022608, 5.826632, 6.050912], [0.027639, 5.841445, 9.072209], [2.817743, 5.868836, 3.02218], [2.820583, 5.866986, 6.050912], [2.821343, 5.873619, 9.082987], [0.112221, 9.744081, -0.009537], [0.112673, 9.741035, 3.024098], [0.113212, 9.742022, 6.050912], [0.113285, 9.74534, 9.079131], [2.706994, 9.851081, 3.022418], [2.708958, 9.848536, 6.050912], [2.706573, 9.845918, 9.083201], [4.276489, 0.053558, 1.505756], [4.280618, 0.056595, 4.538184], [4.279621, 0.055432, 7.564313], [1.597718, 3.877294, 1.507799], [1.603057, 3.878383, 4.538184], [1.60101, 3.878326, 7.563362], [1.586432, 3.866513, 10.548921], [4.093975, 3.975144, 1.51444], [4.097346, 3.966866, 4.538184], [4.096193, 3.971349, 7.558032], [-1.324255, 7.820939, 1.508015], [-1.323127, 7.819215, 4.538184], [-1.323901, 7.822252, 7.564319], [-1.316077, 7.830008, 10.596239], [1.286377, 7.918062, 1.507904], [1.286282, 7.914224, 4.538184], [1.287031, 7.917737, 7.564267], [-1.413542, 11.76353, 1.505241], [-1.414603, 11.771559, 4.538184], [-1.414907, 11.765905, 7.566605], [-1.419706, 11.758327, 10.602105], [2.943194, 4.01763, 0.010669], [2.949913, 4.018747, 3.027674], [2.950995, 4.018405, 6.050912], [2.943403, 4.016347, 9.059527], [-0.116506, 7.747746, 3.02281], [-0.11541, 7.745264, 6.050912], [-0.114768, 7.75674, 9.076914], [1.363508, 1.895813, 1.504978], [1.364787, 1.90424, 4.538184], [1.364487, 1.897326, 7.565659], [1.508255, 9.90873, 1.506479], [1.507253, 9.908046, 4.538184], [1.508149, 9.910053, 7.565102], [1.507306, 9.909294, 10.599745], [4.314175, 1.08376, -0.013351], [4.319344, 1.088352, 3.020838], [4.320486, 1.092431, 6.050912], [4.3152, 1.086358, 9.082218], [-1.456875, 10.731903, 3.023235], [-1.456853, 10.732469, 6.050912], [-1.45958, 10.730321, 9.082418], [-0.030817, 4.796539, 1.507231], [-0.028441, 4.788844, 4.538184], [-0.029615, 4.792938, 7.565339], [2.850587, 6.907225, 1.507282], [2.851688, 6.906033, 4.538184], [2.851401, 6.907854, 7.563993], [2.854539, 6.929066, 10.586949], [0.146723, 1.968771, 12.118887], [0.147411, 1.95062, 15.172719], [0.146531, 1.96415, 18.229853], [2.738756, 2.045135, 12.116891], [2.735464, 2.037589, 15.172719], [2.738466, 2.045575, 18.230829], [2.757346, 2.096492, -0.005115], [0.019773, 5.834956, 12.113284], [0.026306, 5.850513, 15.172719], [0.018578, 5.836301, 18.236199], [2.822321, 5.930191, 12.125037], [2.824017, 5.937453, 15.172719], [2.821036, 5.931454, 18.223362], [2.819495, 5.875678, -0.014279], [0.113773, 9.74637, 12.119038], [0.114859, 9.750376, 15.172719], [0.113768, 9.745846, 18.229963], [2.704193, 9.843278, 12.12345], [2.702912, 9.837346, 15.172719], [2.702786, 9.843765, 18.226149], [2.705194, 9.84517, -0.014314], [4.279965, 0.049964, 10.597624], [4.279833, 0.044194, 13.645944], [4.279355, 0.04347, 16.700594], [4.276349, 0.049298, 19.75326], [1.572441, 3.856383, 13.643781], [1.570197, 3.856394, 16.700594], [1.582361, 3.864989, 19.801829], [4.126915, 3.956575, 10.534313], [4.158352, 3.939072, 13.640351], [4.158251, 3.943363, 16.700594], [4.124458, 3.9592, 19.815451], [-1.306818, 7.841626, 13.645345], [-1.307928, 7.844602, 16.700594], [-1.315325, 7.8299, 19.754546], [1.283396, 7.923107, 10.596332], [1.279902, 7.929272, 13.644756], [1.280125, 7.931571, 16.700594], [1.282838, 7.922989, 19.753764], [-1.427839, 11.749922, 13.64799], [-1.429032, 11.744495, 16.700594], [-1.42002, 11.756608, 19.749761], [2.97282, 4.01772, 12.100014], [2.96342, 4.01699, 15.172719], [2.972037, 4.018725, 18.244356], [-0.114323, 7.758989, 12.116863], [-0.113097, 7.770975, 15.172719], [-0.115293, 7.761085, 18.231526], [-0.115946, 7.757986, -0.006144], [1.35184, 1.890824, 10.598394], [1.343719, 1.883944, 13.64684], [1.342241, 1.876993, 16.700594], [1.350674, 1.890307, 19.753028], [1.507142, 9.909549, 13.646599], [1.508082, 9.910972, 16.700594], [1.507048, 9.909048, 19.750784], [4.318657, 1.067354, 12.122771], [4.314181, 1.061853, 15.172719], [4.31737, 1.064697, 18.225948], [-1.460816, 10.728776, 12.123159], [-1.463858, 10.726112, 15.172719], [-1.461246, 10.726881, 18.228427], [-1.460571, 10.730409, -0.012688], [-0.018576, 4.809496, 10.586784], [-0.007954, 4.827408, 13.646993], [-0.00852, 4.83213, 16.700594], [-0.020131, 4.812478, 19.765096], [2.859254, 6.954334, 13.645966], [2.858842, 6.955836, 16.700594], [2.854507, 6.930063, 19.763819]]}}, "run_times": ["r²SCAN relaxation of a strained layer in the DFT code, 2 runs (20 atoms): 35 to 48 s each on 16 vCPUs (Intel Xeon).", "r²SCAN bands and permittivity of a strained layer in the DFT code, 2 runs (20 atoms): 118 to 166 s each on 16 vCPUs (AMD EPYC, Intel Xeon).", "r²SCAN, HSE06, dielectric-dependent hybrid and spin–orbit levels of a strained layer in the DFT code, 2 runs (20 atoms): 64 to 103 s each on 16 vCPUs (AMD EPYC).", "r²SCAN relaxation of the superlattice (140 atoms): 96 s on 16 vCPUs (AMD EPYC)."]}